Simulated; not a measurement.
{"formula": "Ta2NbW5", "space_group": "I4/mmm", "property": "electric field gradients and quadrupole couplings", "method": {"name": "r²SCAN", "program": "dft", "known_error": "In our tests on 74 crystals, 83 quadrupole couplings of various elements lay typically 10% from the measured ones, and within 25% four times in five, though small ones can be far off."}, "notes": ["The gradients are for atoms at rest. Vzz is the tensor's principal value of largest size. A coupling is the size of eQVzz/h, for the isotope's tabulated quadrupole moment Q (Stone, IAEA, INDC(NDS)-0833, 2021). A site's number counts its element's sites in the structure's order.", "Spin–orbit coupling is left out, which can move the gradients at and beside Ta and W. In our tests it moved some heavy elements' by next to nothing, and Bi's in Bi₂Se₃ by over half.", "We haven't compared a gradient at W1 and W2 with measurement, so the known error doesn't cover it."], "caution": "Some of these results are doubtful; see the notes after them.", "structure": {"cell": {"a": 4.538, "c": 12.846}, "sites": [["Ta", "4e", 0, 0, 0.2499], ["Nb", "2a", 0, 0, 0], ["W", "2b", 0, 0, 0.5], ["W", "8g", 0, 0.5, 0.1234]], "relaxed_in": "r²SCAN", "starting_structure": "a calculated one from the Alexandria database"}, "values": {"sites": {"Ta": {"Vzz_1e21_V_per_m2": 2.02, "asymmetry": 0.0, "isotope": "181Ta", "quadrupole_coupling_size_MHz": 155, "highest_NQR_line_MHz": 33.2}, "Nb": {"Vzz_1e21_V_per_m2": -1.45, "asymmetry": 0.0, "Vzz_axis": "along c", "isotope": "93Nb", "quadrupole_coupling_size_MHz": 11.2, "highest_NQR_line_MHz": 1.86}, "W1": {"Vzz_1e21_V_per_m2": 0.41, "asymmetry": 0.0}, "W2": {"Vzz_1e21_V_per_m2": -4.07, "asymmetry": 0.93}}}, "ground_state": {"method": "r²SCAN", "program": "dft", "energy_above_hull_meV_per_atom": 14, "magnetic_order": "none"}, "notes_on_the_results": {"notes": ["At Nb, a coarser mesh of k-points changes the gradient by 11%.", "By Löwdin's projections, Nb's d orbitals hold 4.40 electrons, and dxy + dx²−y² − (dxz + dyz)/2 − dz² is −0.01, with z along the axis of Vzz. These counts move charge from anions to cations, so they compare only between sites with like neighbours, and to about 0.03 electron. A positive imbalance makes Vzz more positive, but uneven p orbitals, which aren't counted, often outweigh it.", "At Ta, W1 and W2, a coarser mesh of k-points may change the gradient by up to a quarter, or by 0.04 × 10²¹ V/m² where it is small.", "Where the asymmetry is near 1, Vzz's sign and axis say little."]}, "run_times": {"this_property": ["r²SCAN single point with electric field gradients (8 atoms, 3,087 k-points): 8 s on 16 vCPUs (AMD EPYC).", "r²SCAN single point with electric field gradients (8 atoms, 1,600 k-points): 20 s on 4 vCPUs (AMD EPYC).", "r²SCAN single point (8 atoms, 800 k-points): 18 s on 4 vCPUs (AMD EPYC).", "Together these used 4.7 vCPU-minutes."]}}